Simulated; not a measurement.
{"formula": "La3Rh4Zn7", "space_group": "C2/m", "property": "plasma frequency and Fermi velocity", "method": {"name": "r²SCAN", "program": "The DFT code and BoltzTraP2 26.3.1", "known_error": "In our tests on 28 metals, its plasma frequencies missed the measured ones by 13% in the median and were mostly too high, most of all in the magnets Fe and FeSn, at 1.7 and 2.6 times the measured."}, "notes": ["BoltzTraP2 interpolated the bands from 1662 irreducible k-points. The sums over the Fermi surface are at 300 K, without spin–orbit coupling. The plasma frequency is Drude's, unscreened. All electrons are taken to have one mean free path λ, which isn't calculated. Correlations that make electrons heavier are left out."], "values": {"plasma_frequency_eV": 3.37, "rms_fermi_velocity_1e5_m_per_s": 4.23, "resistivity_times_mean_free_path_1e-16_ohm_m2": 19.5, "lowest_plasma_frequency_eV": 2.17, "highest_plasma_frequency_eV": 3.86, "resistivity_times_mean_free_path_along_best_axis_1e-16_ohm_m2": 15.0, "resistivity_times_mean_free_path_along_worst_axis_1e-16_ohm_m2": 41.0}, "structure": {"cell": {"a": 15.124, "b": 4.344, "c": 9.512, "beta": 123.55}, "sites": [["La", "2a", 0, 0, 0], ["La", "4i", 0.3032, 0, 0.2985], ["Rh", "4i", 0.1003, 0, 0.8141], ["Rh", "4i", 0.3133, 0, 0.6875], ["Zn", "2c", 0, 0, 0.5], ["Zn", "4i", 0.1301, 0, 0.3991], ["Zn", "4i", 0.317, 0, 0.9804], ["Zn", "4i", 0.4921, 0, 0.7255]], "relaxed_in": "r²SCAN", "starting_structure": "a calculated one from the Alexandria database"}, "ground_state": {"method": "r²SCAN", "program": "dft", "energy_above_hull_meV_per_atom": 72, "magnetic_order": "none"}, "notes_on_the_results": {"notes": ["The plasma frequency is 3.86 eV along b, 3.81 at 5° from a and 2.17 at 5° from the normal to the ab plane, with a root mean square of 3.37. On their own k-mesh, these sums have 0.45 states per eV and atom at the Fermi level.", "The resistivity times λ is 15.0 × 10⁻¹⁶ Ω m² at 5° from a, 16.0 along b and 41.0 at 5° from the normal to the ab plane, with a harmonic mean of 19.5."]}, "run_times": {"this_property": ["r²SCAN single point with band energies, 8 runs (14 atoms, 200 k-points): from 15 s (bands at 85 k-points) to 48 s (bands at 831 k-points) on 16 vCPUs (AMD EPYC), summing to 4.6 min.", "BoltzTraP2, band interpolation and Boltzmann transport, 4 runs (14 atoms, 8 bands): from 3 s (85 irreducible k-points) to 15 s (1,662 irreducible k-points) on 4 vCPUs (AMD EPYC), summing to 25 s.", "Together these used 75 vCPU-minutes."]}}